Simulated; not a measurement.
{"formula": "Na4Al3Ge3O12Br", "space_group": "P-43n", "property": "band gap under pressure", "method": {"name": "r²SCAN, from cells of slightly less and more volume with the shape and atoms relaxed, at 0 K", "program": "dft", "known_error": "In our tests of r²SCAN on nine mostly stiff crystals without moments, the gap's dE/d ln V was on average 1.0 eV from the measured one and its dE/dP 7 meV per GPa, though a soft crystal's error per GPa can be many times that."}, "notes": ["The remaining notes are on the crystal's structure and ground state.", "The gap in r²SCAN is typically 20 to 30% too narrow, by our tests."], "structure": {"cell": {"a": 9.091}, "sites": [["Na", "8e", 0.1807, 0.1807, 0.1807], ["Al", "6c", 0.25, 0.5, 0], ["Ge", "6d", 0.25, 0, 0.5], ["O", "24i", 0.0704, 0.3559, 0.6447], ["Br", "2a", 0, 0, 0]], "relaxed_in": "r²SCAN", "starting_structure": "a measured one from the Crystallography Open Database"}, "values": {"gap_slope_with_pressure_meV_per_GPa": 82.4, "gap_slope_with_log_volume_eV": -4.67, "least_direct_gap_slope_with_log_volume_eV": -4.67, "hydrostatic_bulk_modulus_GPa": 56.7}, "ground_state": {"method": "r²SCAN", "program": "dft", "energy_above_hull_meV_per_atom": 0, "band_gap_eV": 4.65, "magnetic_order": "none"}, "notes_on_the_results": {"notes": ["With 2% less and more volume (steps of 0.02 in ln V), and the shape and atoms relaxed, the pressure changes by +1.19 and −1.08 GPa, which is a bulk modulus of 56.7 GPa.", "The r²SCAN gap changes by +91 meV when squeezed and by −96 meV when stretched, so dE/d ln V is −4.67 eV and dE/dP is 82.4 meV per GPa.", "The gap stays direct, so the least direct gap has nearly the same slope."]}, "run_times": {"this_property": ["r²SCAN relaxation in a fixed cell, 3 runs (46 atoms, 54 k-points): from 22 s (2 steps) to 43 s (4 steps) on 16 vCPUs (AMD EPYC), summing to 1.8 min.", "r²SCAN single point with band energies, 3 runs (46 atoms, 3×3×3 k-mesh, bands at 6 k-points): 11 to 14 s each on 16 vCPUs (AMD EPYC), summing to 39 s.", "Together these used 39 vCPU-minutes."]}}